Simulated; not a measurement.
{"material": "amorphous B₀.₈Ti₀.₂O₁.₆ on 4H-SiC", "family": "amorphous insulators on GaN and silicon carbide", "design": {"channel": "4H-SiC", "host": "B", "guest": "Ti", "share": 0.2, "nitrogen": 0}, "what": "band alignment of amorphous B₀.₈Ti₀.₂O₁.₆ on 4H-SiC(0001)", "method": "The line-up is the mean of 10 stacks in r²SCAN, and the insulator's edges are the median of 6 vibrating cells in dielectric-dependent PBE0. All were quenched with the learned potential PET-MAD. The channel's edges are HSE06's, with spin–orbit coupling. The code is our DFT code, but for the channel's lattice and spin–orbit shift and the permittivity, which are VASP's. The interfaces are abrupt, with no interlayer. A stack has a gap if r²SCAN gives it over 0.3 eV at its one k-point. The others are averaged in, and the barriers are unsound if they are the majority. The optical permittivity is from r²SCAN in VASP.", "check_against_measurements": {"summary": "Barriers for holes were compared with 18 photoemission values from three groups, mostly of simple oxides on GaN. A change of insulator within one group's values was 0.63 eV off, against 1.03 eV for predicting no change, but among the metal oxides alone it was hardly better than predicting no change. Barriers for electrons failed the same check (1.6 eV off, no better than no change), and oxynitrides, the interface's own dipole and the other properties are unchecked.", "properties": {"barrier for holes": {"bar": "missed, with an error in a change of 0.63 eV, where 0.5 was allowed and predicting no change gives 1.03", "least_change_taken_as_resolved": "0.65 eV"}}, "failed": {"barrier for electrons": "an error in a change of 1.63 eV, against a bar of 0.50 and 1.60 for predicting no change"}}, "known_limit": "Against 12 measured cases on GaN and SiC, ten of this method's conduction edges were within about 0.8 eV, as often high as low. MgO's was about 3 eV too low, and that of an oxide of Al and Ti 1.5 eV too high. So a change in the barrier for electrons between insulators was no better than predicting none.", "caveats": ["By our own rule, a cell is partly crystallised if its cations' strongest Bragg peak is over half a perfect crystal's. Glassy ones have 0.15 to 0.4 of it, and some lie between.", "The hybrid's gaps of these glasses can miss those of real films by about 2 eV either way. Silica's is 9.9 eV against a measured 8.9 (Afanas'ev and Stesmans, 2000), and MgO's barriers on GaN are 2.3 eV for holes and 0.1 for electrons, against a measured 1.2 and 2.8 (Supardan and colleagues, 2019)."], "percent_of_stacks_with_a_gap": 100.0, "channel_gap_ev": 3.137, "values": {"electron_barrier_ev": 1.319, "hole_barrier_ev": 2.934, "insulator_gap_ev": 7.389, "density_g_cm3": 1.938, "optical_permittivity": 2.44}, "standard_errors_of_sampling": {"electron_barrier_ev": 0.18, "hole_barrier_ev": 0.196, "insulator_gap_ev": 0.186, "density_g_cm3": 0.039, "optical_permittivity": 0.036}, "partly_crystallised_but_counted_with_the_rest": {"stacks": "0 of 10", "cells_of_the_glass": "0 of 6"}, "definitions": "The barrier for holes is the channel's valence edge less the insulator's, and that for electrons is the insulator's conduction edge less the channel's. By our own rule, the glass's valence edge passes over one filled level for every 20 anions, which in oxides usually puts it 0.2 to 0.7 eV under the highest, and with nitrogen can put it further. Its conduction edge passes over up to as many empty levels that are spread over fewer than ten atoms.", "run_times": ["r²SCAN and HSE06 on the channel's crystal in our DFT code (8 atoms): 8 s on 16 vCPUs (Intel Xeon).", "melt, quench and vibrations of the glass with PET-MAD, 6 runs (130 atoms): 1,421 to 1,975 s each on 4 vCPUs (Intel Xeon).", "r²SCAN relaxation of the glass in our DFT code, 6 runs (130 atoms): 247 to 1,695 s each on 16 vCPUs (AMD EPYC, Intel Xeon).", "levels of the glass in our DFT code, once with HSE06 and twice with dielectric-dependent PBE0, 6 runs (130 atoms): 277 to 676 s each on 16 vCPUs (AMD EPYC).", "melt and quench of the insulator on the channel with PET-MAD, 10 runs (297 atoms): 722 to 1,827 s each on 16 vCPUs (AMD EPYC, Intel Xeon).", "r²SCAN relaxation of the stack in our DFT code, 10 runs (393 atoms): 188 to 822 s each on 16 vCPUs (AMD EPYC, Intel Xeon)."]}